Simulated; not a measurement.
{"formula": "Ni2Pt7", "space_group": "P-31m", "property": "magnetic moments under pressure", "method": {"name": "r²SCAN, from cells of slightly less and more volume with the shape and atoms relaxed, at 0 K", "program": "dft", "known_error": "In our tests of r²SCAN on three strongly magnetic metals, the net moment's fall with pressure was within 12% of the measured one in two of them, but three times too small in YFe₂, and in 29 crystals whose d ln m/d ln V was 1 or more, another meta-GGA found no magnetic order in half, and typically differed by a factor of two in the rest."}, "notes": ["The values leave out spin–orbit coupling.", "The remaining notes are on the crystal's structure and ground state.", "r²SCAN can give a metal moments that are too large, or that the real one lacks, and can choose the wrong order."], "values": {"log_moment_slope_with_log_volume": 0.92, "hydrostatic_bulk_modulus_GPa": 246}, "structure": {"cell": {"a": 4.765, "c": 6.664}, "sites": [["Ni", "2c", "1/3", "2/3", 0], ["Pt", "1a", 0, 0, 0], ["Pt", "6k", 0.3385, 0, 0.3215]], "relaxed_in": "r²SCAN", "starting_structure": "a calculated one from the Alexandria database"}, "ground_state": {"method": "r²SCAN", "program": "dft", "energy_above_hull_meV_per_atom": 0, "magnetic_order": "antiferromagnetic"}, "notes_on_the_results": {"notes": ["With 2% less and more volume (steps of 0.02 in ln V), and the shape and atoms relaxed, in the same magnetic order, the pressure changes by +5.17 and −4.65 GPa, which is a bulk modulus of 246 GPa. Each 1% of volume changes a by 0.33% and c by 0.34%.", "The integral of the spin density's size, which is 0.45 μB per atom, changes by −1.84% when squeezed and by +1.85% when stretched, so d ln m/d ln V is 0.92."]}, "run_times": {"this_property": ["r²SCAN relaxation in a fixed cell, 5 runs (18 atoms, 324 k-points, spin-polarised): from 34 s (1 step) to 61 s (3 steps) on 16 vCPUs (AMD EPYC), summing to 4.2 min."]}}